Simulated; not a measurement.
{"formula": "Ba3PaZr2O9", "space_group": "P-3m1", "property": "band gap", "method": {"name": "HSE06, without phonons or spin–orbit coupling", "program": "dft", "known_error": "We have no test on such magnets, and in our tests on four magnetic dioxides of actinides HSE06 missed the measured gap by 0.3 eV on average."}, "notes": ["HSE06 with spin–orbit coupling isn't set up here for magnets.", "Spin–orbit coupling, which is left out, splits a partly filled f shell, and may change this gap markedly.", "The remaining notes are on the crystal's structure and ground state.", "Few compounds of Pa have been made, so a missing competing phase is likelier than usual.", "A partly filled 5f shell has several states in r²SCAN, and a calculation can end in one that is up to 0.1 eV per atom above the lowest, with another gap and another ranking of the magnetic orders.", "r²SCAN can give a metal moments that are too large, or that the real one lacks, and can choose the wrong order."], "caution": "The crystal's structure or ground state is in some doubt; see the notes after the results.", "structure": {"cell": {"a": 6.068, "c": 7.464}, "sites": [["Ba", "1a", 0, 0, 0], ["Ba", "2d", "1/3", "2/3", 0.326], ["Pa", "1b", 0, 0, 0.5], ["Zr", "2d", "1/3", "2/3", 0.8408], ["O", "3e", 0.5, 0, 0], ["O", "6i", 0.1721, 0.8279, 0.6765]], "relaxed_in": "r²SCAN", "starting_structure": "a calculated one from the Alexandria database"}, "values": {"band_gap_eV": 1.02, "gap_type": "direct", "valence_top_at": "Γ", "conduction_bottom_at": "Γ", "least_direct_gap_eV": 1.02, "band_gap_with_spin_orbit_eV": null, "sizes_of_the_largest_moments_within_atomic_spheres_μB": {"Pa": 0.74}}, "ground_state": {"method": "r²SCAN", "program": "dft", "energy_above_hull_meV_per_atom": 23, "band_gap_eV": 0.0, "band_gap_with_spin_orbit_eV": 0.0, "magnetic_order": "ferromagnetic", "kind_of_order_is_decided_in_this_method": false}, "notes_on_the_results": {"notes": ["Both edges belong to the majority spin.", "The valence bands are as high at K, to within 0.01 eV.", "The structure was relaxed as a metal's, since r²SCAN leaves it no gap.", "The remaining notes are on the crystal's structure and ground state.", "The ground state's moments on protactinium are the spins alone, without the orbital moments that spin–orbit coupling brings. The real moments on protactinium, and their order, may be quite different, or they may vanish.", "The magnetic order is undecided, since the lowest states are too close to rank with confidence.", "The ground state's Fermi level lies about 0.1 eV above a gap of about 4.0 eV, with 1 electron between them for every 15 atoms. r²SCAN puts the filled 5f levels of protactinium too high and the empty ones too low, which can close a gap, and then makes its magnetic order unreliable. Such salts are usually insulators, so the real crystal may well have a gap."]}, "run_times": {"this_property": ["HSE06 single point with band energies, 2 runs (15 atoms, 100 k-points, bands at 4 k-points, spin-polarised): 5.4 to 7.8 min each on 16 vCPUs (Intel Xeon).", "HSE06 single point with band energies (15 atoms, 100 k-points, bands at 4 k-points, spin-polarised): 3.6 min on 32 vCPUs (Intel Xeon).", "PBEsol+U single point, 2 runs (15 atoms, 18 k-points, spin-polarised): 13 to 14 s each on 4 vCPUs (Intel Xeon).", "PBEsol+U search for the lowest filling of the orbitals (15 atoms, 18 k-points, spin-polarised, light settings): 27 s on 4 vCPUs (Intel Xeon).", "Together these used 5.5 vCPU-hours."]}}